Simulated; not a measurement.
{"formula": "BaSnS3", "space_group": "Pnma", "property": "self-trapping of a carrier as a small polaron", "of": {"carrier": "electron"}, "method": {"name": "r²SCAN+rVV10 supercell at one k-point, searched from several distortions in PBEsol, with the carrier's self-interaction avoided by taking its energy from an orbital of the distorted, neutral cell and its forces from a run with a twentieth of it, and corrected for the cell's size", "program": "VASP 6.6.1, with our DFT code for the permittivities, and pydefect 0.10.1 for the correction", "known_error": "In 34 cases in oxides and halides, of which only three were free holes, it agreed with measurement on whether a carrier traps itself."}, "notes": ["The supercell has 80 atoms, and its images lie 11.6 Å apart. In that cell, at one mean-value k-point, away from Γ, VASP relaxed two starting distortions with PBEsol, and then with r²SCAN+rVV10 the lowest that stayed localised. In r²SCAN+rVV10, at that k-point, the undistorted cell's lowest empty orbital is 47% on S, 45% on Sn and 8% on Ba, counting only what lies within spheres about the atoms, which would miss much of it if it is s-like. The electron's level is the energy of the lowest empty orbital of the distorted, neutral cell.", "A starting distortion around a single atom was calculated for Sn, and for no other element.", "The values leave out spin–orbit coupling.", "The remaining notes are on the crystal's structure and ground state.", "The gap in r²SCAN+rVV10 is typically 20 to 30% too narrow, by our tests."], "values": {"trapping_energy_eV": 0.0}, "structure": {"cell": {"a": 8.533, "b": 3.933, "c": 14.56}, "sites": [["Ba", "4c", 0.0775, 0.25, 0.174], ["Sn", "4c", 0.3322, 0.25, 0.9427], ["S", "4c", 0.21, 0.25, 0.7903], ["S", "4c", 0.3387, 0.25, 0.5025], ["S", "4c", 0.4719, 0.25, 0.1011]], "relaxed_in": "r²SCAN+rVV10", "starting_structure": "a calculated one from the Materials Project"}, "ground_state": {"method": "r²SCAN+rVV10", "program": "our DFT code", "energy_above_hull_meV_per_atom": 0, "magnetic_order": "none"}, "notes_on_the_results": {"notes": ["A localised electron is only metastable, and costs 0.14 eV more than a free one at the conduction-band bottom. So the trapping energy is given as 0. Its level lies 0.26 eV below that edge, and the distortion costs 0.40 eV.", "29% of its orbital is on one Sn, with 28% in all on four S nearby. The Sn's 6 bonds to S, of 2.45 to 2.66 Å, lengthen by between 0.05 and 0.14 Å.", "These energies already include pydefect's correction for the cell's small size, mostly for the ions' polarisation beyond it. It lowers the electron's energy by 0.13 eV and deepens its level by 0.25 eV, but those parts depend on the supercell, and only the totals belong to the crystal. The correction uses a high-frequency permittivity of 6.2 to 7.2 by axis, and a static permittivity of 12 to 20 by axis."]}, "run_times": {"this_property": ["Our DFT code, r²SCAN single point, 2 runs (20 atoms): 16 s (20 k-points) and 21 s (84 k-points) on 4 vCPUs (AMD EPYC).", "Our DFT code, r²SCAN single point with band energies, 2 runs (20 atoms, 20 k-points): 7 s (bands at 25 k-points) and 12 s (bands at 46 k-points) on 16 vCPUs (AMD EPYC).", "Our DFT code, r²SCAN single point with band energies (20 atoms, 20 k-points, bands at 7 k-points): 9 s on 4 vCPUs (AMD EPYC).", "Our DFT code, r²SCAN DFPT Γ-point phonons, permittivity and Born charges with their ground state (20 atoms, 48 k-points, further k-points of its own for the field's response): 87 s on 16 vCPUs (AMD EPYC).", "pydefect, finite-size charge corrections, 3 runs: 3 to 7 s each on 4 vCPUs (AMD EPYC), summing to 15 s."]}}